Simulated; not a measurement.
{"formula": "Pd2OF2", "space_group": "I4_1/amd", "property": "large polarons", "method": {"name": "r²SCAN, by Fröhlich's model and Feynman's solution of it, from the band masses, the Born charges and the vibrations at Γ", "program": "dft", "known_error": "In our tests on six simple semiconductors and halides, the electrons' coupling lay within 20% of the value that follows from measurements in five (listed by Devreese, arXiv:cond-mat/0004497) and was half of it in CuCl (whose measured phonon we took from memory), and holes, edges of d or f bands and compounds of Pb, Bi or Po weren't tested."}, "notes": ["Masses are in electron masses, at the polar phonons' energy from each band edge, and α is the Fröhlich coupling. The model leaves out short-range forces, which can trap a carrier whatever its α.", "Here k is in the reciprocal vectors of the cell that is given.", "The remaining notes are on the crystal's structure and ground state.", "In our tests on compounds of Rh, Ir, Pd, Pt or Au with oxygen or a halogen, the gap in r²SCAN was typically 30 to 50% narrower than HSE06's, which may itself be too wide."], "caution": "Some of these results are doubtful; see the notes after them.", "structure": {"origin_choice": 2, "cell": {"a": 6.005, "c": 10.413}, "sites": [["Pd", "8c", 0, 0, 0], ["O", "4a", 0, 0.75, 0.125], ["F", "8e", 0, 0.25, 0.1309]], "relaxed_in": "r²SCAN", "starting_structure": "a calculated one from the Open Quantum Materials Database"}, "values": {"electron_frohlich_coupling": 1.68, "electron_polaron_binding_meV": 72, "electron_polaron_mass_m_e": 4.5, "hole_frohlich_coupling": 1.88, "hole_polaron_binding_meV": 80, "hole_polaron_mass_m_e": null, "mean_longitudinal_polar_phonon_meV": 42}, "ground_state": {"method": "r²SCAN", "program": "dft", "energy_above_hull_meV_per_atom": 109, "magnetic_order": "none"}, "notes_on_the_results": {"notes": ["ε∞ is 4.98 and ε₀ is 6.22, and 1/ε∞ − 1/ε₀, as a mean over directions, is 0.0414. The longitudinal polar modes that screen most lie between 24 and 79 meV. One mean stands for them only roughly.", "Electrons, at a point near k = (0.18, 0.07, 0): the conductivity mass is 3.2, and α uses ⟨√m⟩² = 4.2. Summed over the polar modes, α is 1.68, and with a mean phonon of 42 meV the length √(ħ/2mω) is 4.6 Å. The polaron is bound by 72.0 meV, and its mass is 4.5. With the band's anisotropy, the coupling adds to the polaron's mass, to first order, as α = 1.93 would in a round band. By direction and band, the masses run from about 1.6 to 11 or more, so one mass stands for them only roughly. So heavy a carrier, with so short a length, may really be a small polaron, which this model doesn't describe. The band is no ellipsoid, and by a rough estimate its warping could change the polaron's mass by a tenth to a fifth.", "Holes, at Γ: the conductivity mass is 5.9, and α uses ⟨√m⟩² = 6.0, over 2 bands. Summed over the polar modes, α is 1.88, and with a mean phonon of 42 meV the length √(ħ/2mω) is 3.9 Å. The polaron is bound by 80.4 meV, and its mass is 8.6. The bands' mixing, which is left out, would make the polaron heavier. By direction and band, the masses run from about 2.0 to 19 or more, so one mass stands for them only roughly. So heavy a carrier, with so short a length, may really be a small polaron, which this model doesn't describe. The band is no ellipsoid, and by a rough estimate its warping could change the polaron's mass by over a fifth. So the polaron's mass counts as no value.", "Each band within 0.12 eV of an edge is calculated out to 0.4 Å⁻¹ from it, and interpolated smoothly between the calculated directions. The conductivity mass is from the carriers' mean squared speed in those bands, by Boltzmann's weights. Their kT is set to two fifths of the phonons' energy, so that a parabolic band's current would be carried at that energy.", "For the coupling and the range of masses, a band is taken as a parabola in each direction, which understates α and the polaron's mass where it flattens further out. Where it doesn't reach the phonons' energy, the parabola is fitted where it comes nearest to that, and is rough. In the coupling, a split-off band counts by its Boltzmann factor at 300 K, or is left out if it's over 0.04 eV away and flat in some direction. A polaron's mass is the conductivity mass times the factor that Feynman's whole solution gives for the ellipsoid that best fits its band.", "The lowest vibration at Γ, at 26 cm⁻¹, is too near zero to tell whether the crystal would distort.", "With so narrow a calculated gap, ε∞ and a light band's mass can be far off, and the polarons' values with them.", "The remaining notes are on the crystal's structure and ground state.", "The crystal's relaxation began in space group Fddd with 10 atoms in the primitive cell, and ended within 0.03 Å of the higher symmetry of space group I4_1/amd."]}, "run_times": {"this_property": ["r²SCAN DFPT Γ-point phonons, permittivity and Born charges with their ground state (10 atoms, 5×5×5 k-mesh, further k-points of its own for the field's response): 43 s on 16 vCPUs (Intel Xeon).", "r²SCAN single point with band energies (10 atoms, 4×4×4 k-mesh, bands at 197 k-points): 9 s on 16 vCPUs (Intel Xeon).", "r²SCAN single point with band energies, 2 runs (10 atoms, 4×4×4 k-mesh): 9 s (bands at 1 k-point) and 19 s (bands at 56 k-points) on 4 vCPUs (Intel Xeon).", "r²SCAN single point with band energies (10 atoms, 4×4×4 k-mesh, bands at 169 k-points): 16 s on 4 vCPUs (Intel Xeon).", "Together these used 17 vCPU-minutes."]}}